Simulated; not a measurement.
{"formula": "Ba2Sr4As3F2", "space_group": "I4/mmm", "property": "optical response and colour of a metal", "method": {"name": "r²SCAN+rVV10", "program": "dft", "known_error": "In our tests on 21 metals, its reflectance near 633 nm missed the measured one by 4 percentage points in the median, but by 19 to 28 in copper, TiN and AuAl₂, and in an earlier test by 38 in VN."}, "notes": ["The spectrum is that of independent particles, without local fields or spin–orbit coupling. The free electrons' damping isn't calculated, but taken as 0.1 eV. The transitions between bands are smeared by 0.1 eV, and their lifetimes, which would smooth peaks and dips, are left out.", "A reflectance is a flat surface's at normal incidence, and the colour is that of its mirror reflection in daylight. They and ε are means over polarisations. The film is free-standing and has that mean ε, and the sunlight is AM1.5G. The sphere is far smaller than the wavelength, and a value for a range is a mean over photon energy.", "The lowest plasmon is taken as the first energy at which ε₁ rises through zero with an ε₂ under 2, or under 5 if that zero is sharp. The strongest peak of energy loss can lie far higher. Over 8 eV ε₁ often grazes zero, so the plasmon can be many eV wide, and another zero could have counted. Its energy hasn't been tested against measurement."], "structure": {"cell": {"a": 4.94, "c": 25.395}, "sites": [["Ba", "4e", 0, 0, 0.2958], ["Sr", "8g", 0, 0.5, 0.0785], ["As", "2a", 0, 0, 0], ["As", "4e", 0, 0, 0.1656], ["F", "4e", 0, 0, 0.4047]], "relaxed_in": "r²SCAN+rVV10", "starting_structure": "a calculated one from the Alexandria database"}, "values": {"unscreened_plasma_energy_of_free_electrons_eV": 1.92, "least_unscreened_plasma_energy_over_polarisations_eV": 0.32, "polarisation_of_plasmon_and_onset": "across c", "lowest_plasmon_eV": 9.23, "interband_onset_eV": null, "reflectance_percent": {"450 nm": 31, "550 nm": 25, "633 nm": 23, "650 nm": 22}, "permittivity_at_633_nm": {"ε1": 8.2, "ε2": 2.0}, "interband_ε2": {"0.5 eV": 2.0, "0.75 eV": 1.2, "1 eV": 2.7, "1.25 eV": 4.0, "1.5 eV": 2.8, "2 eV": 2.4, "3 eV": 6.8, "5 eV": 5.4}, "colour_CIELAB": {"L*": 58, "a*": 0, "b*": -7, "C*": 7}, "sunlight_absorbed_by_an_opaque_piece_percent": 75, "daylight_through_a_10_nm_film_percent": 65, "width_of_hyperbolic_range_eV": 0.41, "absorption_of_a_small_sphere_in_water_um2_per_um3": {"400 to 700 nm": 7.2, "700 to 1350 nm": 5.6}, "mean_interband_ε2_from_800_to_2500_nm": 2.7}, "ground_state": {"method": "r²SCAN+rVV10", "program": "dft", "energy_above_hull_meV_per_atom": 50, "magnetic_order": "none"}, "notes_on_the_results": {"notes": ["The free electrons' plasma energy is 1.92 eV (2.3 across c and 0.3 along c). The plasmon is given for light polarised across c, where the crystal conducts best. That polarisation's ε₁ first rises through zero at 0.81 eV, but with an ε₂ of 2.5 that is too damped to count as a plasmon. With such a loss a zero counts only if its width is under a fifth of its energy, and this one's width is 0.17 eV, which depends on the assumed damping. The lowest zero that is sharp, or has little loss, is the plasmon at 9.23 eV.", "Up to 8 eV, the mean ε₂ of the transitions between bands has local peaks of 4.0 at 1.2 eV and 8.6 at 3.4 eV. For light polarised across c, the ε₂ of the transitions between bands is already over 1 at 0.3 eV, the lowest energy that is looked at, so no onset is given. A clear window, in which it stays under 1 just above the plasmon, is looked for only where the plasmon lies under 5 eV.", "At 633 nm, by axis, ε is 6.2 + 1.1i across c and 12 + 3.9i along c. Depending on the polarisation, it reflects 19% across c and 32% along c, a contrast of 13 points.", "Between 0.5 and 5 eV, a small sphere of it in water absorbs with its most prominent peak at 0.72 eV, where its cross-section for each volume is 16 μm² per μm³ and ε is −2.9 + 3.1i for the polarisation that absorbs most. By 5 eV that cross-section has risen further, to 58. The sphere's plasmon needs ε₁ near −3.5 and a small ε₂.", "From 0.3 eV, the lowest energy that is looked at, to 0.71 eV the crystal is hyperbolic: ε₁ is negative for one polarisation and positive for another, and in both larger in size than ε₂. The loss matters least at 0.36 eV, where ε is −31 + 12i across c and 5.9 + 1.2i along c. Its upper end is set by the negative ε₁, and just beyond it ε is −2.9 + 3.1i across c."]}, "run_times": {"this_property": ["r²SCAN+rVV10 single point with independent-particle optics (11 atoms, 243 k-points, 176 bands, k·p interpolation between the k-points): 1.9 min on 4 vCPUs (AMD EPYC)."]}}